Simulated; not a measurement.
{"formula": "TmNiIn", "space_group": "P-62m", "property": "electric field gradients and quadrupole couplings", "method": {"name": "r²SCAN", "program": "our DFT code", "known_error": "In our tests on 74 crystals, 83 quadrupole couplings of various elements lay typically 10% from the measured ones, and within 25% four times in five, though small ones can be far off."}, "notes": ["The gradients are for atoms at rest. Vzz is the tensor's principal value of largest size. A coupling is the size of eQVzz/h, for the isotope's tabulated quadrupole moment Q (Stone, IAEA, INDC(NDS)-0833, 2021). A site's number counts its element's sites in the structure's order.", "Spin–orbit coupling is left out, which can move the gradients at and beside In. In our tests it moved some heavy elements' by next to nothing, and Bi's in Bi₂Se₃ by over half.", "In our tests on five metals of lanthanides with 4f in the core, each relaxed in both codes, our DFT code's and VASP's gradients at atoms other than the lanthanide and Pt differed by up to a quarter, and small ones and their asymmetries by more.", "Any hyperfine field from the 4f moments of Tm is left out.", "The remaining notes are on the crystal's structure and ground state.", "Tm is calculated as trivalent, with its 4f electrons held in the core, so their moment and levels are left out. Its PAW file is pslibrary's, regenerated with an added f projector that was set by agreement with VASP."], "caution": "Some of these results are doubtful; see the notes after them.", "values": {"sites": {"Tm": {"Vzz_1e21_V_per_m2": null}, "Ni1": {"Vzz_1e21_V_per_m2": 3.47, "asymmetry": 0.0, "isotope": "61Ni", "quadrupole_coupling_size_MHz": 13.6, "highest_NQR_line_MHz": 6.79}, "Ni2": {"Vzz_1e21_V_per_m2": 6.39, "asymmetry": 0.0, "isotope": "61Ni", "quadrupole_coupling_size_MHz": 25.0, "highest_NQR_line_MHz": 12.5}, "In": {"Vzz_1e21_V_per_m2": -4.41, "asymmetry": 0.7, "Vzz_axis": "at right angles to c", "isotope": "115In", "quadrupole_coupling_size_MHz": 82.3, "highest_NQR_line_MHz": 13.1}}}, "structure": {"cell": {"a": 7.36, "c": 3.687}, "sites": [["Tm", "3f", 0.4098, 0, 0], ["Ni", "1a", 0, 0, 0], ["Ni", "2d", "1/3", "2/3", 0.5], ["In", "3g", 0.7436, 0, 0.5]], "relaxed_in": "r²SCAN", "starting_structure": "a calculated one from the Materials Project"}, "ground_state": {"method": "r²SCAN", "program": "our DFT code", "energy_above_hull_meV_per_atom": 6, "magnetic_order_without_4f_moments": "none"}, "notes_on_the_results": {"notes": ["In 10²¹ V/m², Vzz comes out as +4.9 (asymmetry 0.25) at Tm. That isn't given as a value, since the 4f electrons are frozen as a round shell, which leaves out their own gradient.", "By Löwdin's projections, In's p orbital along the axis of Vzz holds 0.90 electrons, and the two across it 0.80 each on average. These counts move charge from anions to cations, so they compare only between sites with like neighbours, and to about 0.03 electron. In our tests an imbalance of under 0.2 electron followed the gradient poorly.", "The gradient at Ni1 and Ni2 is less sure than the known error says. In our repeats of gradients over 0.3 × 10²¹ V/m² that passed our other checks, our DFT code's and VASP's sizes differed by over a quarter at 17 of 48 sites of Ni and 12 of 44 of Ir, against 4% of all others.", "At Ni1 and Ni2, a coarser mesh of k-points may change the gradient by up to a quarter, or by 0.04 × 10²¹ V/m² where it is small.", "The remaining notes are on the crystal's structure and ground state.", "Another structure of this formula, one from Alexandria in space group Pmma, lies 5 meV per atom below the crystal."]}, "run_times": {"this_property": ["Our DFT code, r²SCAN single point with electric field gradients (9 atoms, 2,662 k-points): 23 s on 16 vCPUs (AMD EPYC).", "Our DFT code, r²SCAN single point with electric field gradients (9 atoms, 1,377 k-points): 57 s on 4 vCPUs (AMD EPYC).", "Our DFT code, r²SCAN single point (9 atoms, 637 k-points): 49 s on 4 vCPUs (AMD EPYC).", "Together these used 13 vCPU-minutes."]}}